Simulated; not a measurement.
{"formula": "Mg3Bi2", "space_group": "P-3m1", "property": "point defect", "of": {"defect": "Sn on Bi's site"}, "method": {"name": "r²SCAN+rVV10 supercell at one k-point, searched from several starting structures in PBEsol, corrected for its size, and set against HSE06's band edges", "program": "VASP 6.6.1, with our DFT code for the band edges and the permittivity, and pydefect 0.10.1 for the correction", "known_error": "Twenty-four acceptors' levels were 0.26 eV from measured ones on average, and mostly too deep; formation energies were 0.5 eV off for Schottky and Frenkel pairs, nearly all in halides, and a like calculation of neutral oxygen vacancies was 0.8 eV off."}, "notes": ["Charges from +1 to −1 were calculated, in a supercell of 50 atoms whose images lie 10.9 Å apart. There, at one mean-value k-point, away from Γ, VASP relaxed eight defect structures with PBEsol, and then, with r²SCAN+rVV10, the best at each charge that the defect held. A relaxation stops, often at its first step in the second functional, once it is predicted to gain under 4 meV more in the first or 8 meV in the second, and that gain is counted. One that runs out of steps may have up to 50 meV left. The size correction (after Kumagai and Oba) uses a static permittivity of 27 to 31 by axis, from our DFT code's perturbation theory with r²SCAN. That functional gives this crystal a direct gap of only 0.47 eV, so the permittivity is a rough one, from a coarse k-mesh that avoids the points of high symmetry.", "Only the nearest neighbours are listed, so longer bonds may be left out.", "The remaining notes are on the crystal's structure and ground state.", "Without spin–orbit coupling, the gap in r²SCAN+rVV10 of a compound of Pb, Bi or Po can be far wider than the real one, as it is in PbTe and Bi₂Te₃.", "With spin–orbit coupling a gap in r²SCAN+rVV10 is usually too narrow, so it needn't be nearer the real one than the gap without."], "caution": "Some of these results are doubtful; see the notes after them.", "values": {"host_band_gap_eV": 0.24, "stable_charges": [0, -1], "further_charges_may_be_stable": true, "transition_levels": [{"charges": "0/-1", "above_valence_band_eV": null, "below_conduction_band_eV": null}], "formation_energy_with_fermi_level_at_valence_band_top_eV": {"0": null, "-1": 0.51}, "formation_energy_with_fermi_level_in_mid_gap_eV": 0.39, "growth_for_these_energies": {"favours_the_defect": "most", "chemical_potentials_from_elements_at_0_K_eV": {"Sn": 0.0, "Bi": -0.19}, "in_equilibrium_with": ["elemental Sn", "solid Mg₂Sn from the Materials Project"]}}, "structure": {"cell": {"a": 4.647, "c": 7.373}, "sites": [["Mg", "1a", 0, 0, 0], ["Mg", "2d", "1/3", "2/3", 0.3711], ["Bi", "2d", "1/3", "2/3", 0.7773]], "relaxed_in": "r²SCAN+rVV10", "starting_structure": "a calculated one from the Materials Project"}, "ground_state": {"method": "r²SCAN+rVV10", "program": "our DFT code", "energy_above_hull_meV_per_atom": 0, "magnetic_order": "none"}, "notes_on_the_results": {"notes": ["Aligned by the mean electrostatic potential, HSE06's valence-band top lies 0.14 eV below r²SCAN+rVV10's, and its conduction-band bottom 0.08 eV below r²SCAN+rVV10's, whose gap is 0.19 eV with the supercell's settings. Spin–orbit coupling is left out, and may narrow that gap by up to about 1 eV. Unless it is said below, a deep level stays put while those edges move, so its depth changes by that edge's shift.", "The level (0/−1) isn't settled: at a charge of 0, not every starting structure settled in the search for a distortion that traps its hole. It isn't known whether the defect can turn positive.", "At a charge of −1, it has 7 Mg at 2.80 to 2.96 Å, where Bi had 7 Mg at 2.90 to 3.15 Å.", "These further numbers aren't settled. With a calculated band mass of 0.2 free-electron masses, a hydrogen-like model would bind the hole at a charge of 0 by under 0.01 eV.", "These numbers aren't settled, and are only for information. With the Fermi level at the valence-band top, the formation energy came out at 0.50 eV or less at a charge of 0. A bound isn't a run's energy, but that of the next charge with a weakly bound carrier added.", "The remaining notes are on the crystal's structure and ground state.", "Spin–orbit coupling takes the ground state's density of states at the Fermi level from 0.00 to 0.03 per eV per atom."]}, "run_times": {"this_property": ["Our DFT code, r²SCAN single point, 2 runs (5 atoms): 4 s (75 k-points) and 11 s (320 k-points) on 4 vCPUs (Intel Xeon).", "Our DFT code, r²SCAN single point with band energies, 4 runs (5 atoms, 240 k-points): from 4 s (bands at 4 k-points) to 10 s (bands at 118 k-points) on 4 vCPUs, summing to 24 s.", "Our DFT code, HSE06 single point with band energies, 4 runs (5 atoms, 144 k-points): from 16 s (bands at 2 k-points) to 49 s (bands at 4 k-points) on 16 vCPUs, summing to 2.3 min.", "Our DFT code, r²SCAN single point with band energies (5 atoms, 196 k-points, bands at 4 k-points): 6 s on 4 vCPUs (Intel Xeon).", "Our DFT code, r²SCAN DFPT permittivity and Born charges with their ground state (5 atoms, 75 k-points): 2.3 min on 4 vCPUs (Intel Xeon).", "Our DFT code, r²SCAN DFPT Γ-point phonons with their ground state (5 atoms, 75 k-points): 4.1 min on 4 vCPUs (Intel Xeon).", "pydefect, finite-size charge corrections, 7 runs: 2 to 3 s each on 4 vCPUs (AMD EPYC), summing to 18 s.", "Its runs, timed or not, include those on the perfect crystal, and any on an element, but not those behind its hull of competing phases."]}}